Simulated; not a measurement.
{"material": "amorphous As₅₈Se₄₂", "family": "chalcogenide glasses", "design": {"Ge": 0, "As": 58, "Sb": 0, "Si": 0, "Ga": 0, "chalcogens": {"Se": 100}}, "nominal_atomic_percent": {"As": 58, "Se": 42.0}, "method": "A learned potential (a NEP fitted to r²SCAN-D3) cooled 16 melts of about 400 atoms from 1400 K at 0.5 K/ps in LAMMPS. The melts were cooled under 0.1 GPa, which was then released. The densities and neighbours are the potential's, at 300 K, over the 16 that stayed amorphous. The mean coordination counts an atom's neighbours, which lie within 1.18 times the sum of the covalent radii. The neighbours are counted in the same way. The rest are means over small cells, which the potential quenched faster. r²SCAN-D3 in the DFT code relaxed the atoms without spin, in a cell whose volume the potential had set, and HSE06 was run on the result. A gap lies between a cell's highest filled and lowest empty levels at Γ. The gap without tail states leaves about four orbitals per hundred atoms out of each band. The formation energy is from the elements' crystals, with no correction. The quench is many orders of magnitude faster than any real melt's, and the glass has no hydrogen or pores, so a deposited film may be denser or lighter. This composition may crystallise or unmix when it is really melted. In tests r²SCAN-D3 lowered the potential's resting cells by 20 to 75 meV/atom, so the potential's structures are approximate.", "check_against_measurements": {"summary": "This method's density was compared with 44 bulk chalcogenide glasses. It was 5% low on average and 12% low at worst, and a change between any two was off by 4.4% (root mean square). Between like glasses of one series it did no better than keeping the volume of an atom constant. The error follows the composition, for a reason that is unchecked. Ge–As–Se glasses with at most 25% Ge and at least 60% Se were 6 to 10% too light and GeS₂ 12%, while selenides with 33 to 40% Ge were within 2%, glasses with Ga within about 3%, and tellurides 0 to 5% too light. The number density is the same quantity over the known mean mass, so it has the same errors. No deposited film was compared, and nor was any gap, formation energy or coordination number.", "properties": {"density": {"bar": "met", "least_change_taken_as_resolved": "13%"}, "number density": {"bar": "met", "least_change_taken_as_resolved": "13%"}}}, "density_g_per_cm3": {"mean": 4.308, "standard_error": 0.012}, "atoms_per_nm3": {"mean": 33.855, "standard_error": 0.091}, "mean_coordination": {"mean": 2.59, "standard_error": 0.002}, "formation_energy_ev_per_atom": {"mean": 0.026, "standard_error": 0.003}, "r2scan_gap_ev": {"mean": 0.756, "standard_error": 0.144}, "r2scan_gap_without_tail_states_ev": {"mean": 1.478, "standard_error": 0.02}, "hse06_gap_ev": {"mean": 1.114, "standard_error": 0.172}, "hse06_gap_without_tail_states_ev": {"mean": 1.92, "standard_error": 0.023}, "each_glass_density_g_per_cm3": [4.259, 4.311, 4.336, 4.248, 4.316, 4.334, 4.367, 4.321, 4.336, 4.367, 4.32, 4.281, 4.191, 4.293, 4.291, 4.35], "neighbours": {"As": {"As": {"number": 1.57, "distance_angstrom": 2.514}, "Se": {"number": 1.447, "distance_angstrom": 2.426}}, "Se": {"As": {"number": 1.998, "distance_angstrom": 2.426}, "Se": {"number": 0.004, "distance_angstrom": 2.362}}}, "small_cells": {"asked": 6, "relaxed": 6, "with_hse06": 6, "whose_relaxation_ended_early": 0, "with_crystalline_order": 0}, "run_times": ["a learned potential's quench at 0.5 K/ps in LAMMPS, 4 melts to a run, 4 runs (400 atoms): 6,611 to 7,627 s each on 4 vCPUs (AMD EPYC).", "a learned potential's quench of 6 small cells in LAMMPS (79 atoms): 318 s on 4 vCPUs (AMD EPYC).", "r²SCAN-D3 relaxation, 6 runs (79 to 80 atoms): 133 to 863 s each on 16 vCPUs (AMD EPYC, Intel Xeon).", "r²SCAN-D3 single point, 6 runs (79 to 80 atoms): 10 to 23 s each on 16 vCPUs (AMD EPYC, Intel Xeon).", "HSE06 single point, 6 runs (79 to 80 atoms): 29 to 68 s each on 16 vCPUs (AMD EPYC, Intel Xeon)."]}